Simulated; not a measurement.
{"formula": "Ca3Mg2Cu2As4", "space_group": "P-3m1", "property": "elastic stiffness", "method": {"name": "r²SCAN, from the stresses under strains of about 1% with the atoms relaxed, at 0 K", "program": "dft", "known_error": "In our tests of r²SCAN on semiconductors and insulators without moments, the bulk modulus was typically 6% from the measured one (167 crystals), and the shear modulus 4%, mostly too high (57)."}, "notes": ["The constants are the independent ones, in Voigt's notation, with x along a and y in the plane of a and b.", "The first three moduli are a polycrystal's, as Hill's means of Reuss's and Voigt's bounds, and they give the sound speeds and the Debye temperature. The hydrostatic bulk modulus is a single crystal's, in the limit of zero pressure. The minimum conductivity is Cahill's estimate of what vibrations alone would carry in the same solid fully disordered, at high temperature, and isn't the crystal's.", "An elastically stable crystal can still have unstable vibrations."], "structure": {"cell": {"a": 4.235, "c": 15.069}, "sites": [["Ca", "1a", 0, 0, 0], ["Ca", "2c", 0, 0, 0.2604], ["Mg", "2d", "1/3", "2/3", 0.4369], ["Cu", "2d", "1/3", "2/3", 0.8689], ["As", "2d", "1/3", "2/3", 0.1302], ["As", "2d", "1/3", "2/3", 0.6195]], "relaxed_in": "r²SCAN", "starting_structure": "a calculated one, made by putting other elements into a structure from the Materials Project or the Crystallography Open Database and relaxing it with the learned potential PET-OMat"}, "values": {"bulk_modulus_GPa": 62.9, "shear_modulus_GPa": 44.8, "young_modulus_GPa": 109, "poisson_ratio": 0.21, "elastically_stable": true, "elastic_constants_GPa": {"C11": 143, "C12": 42.5, "C13": 28.4, "C33": 95.0, "C44": 40.9, "C14": 1.2}, "density_g_per_cm3": 4.23, "hydrostatic_bulk_modulus_GPa": 61.2, "bulk_modulus_bounds_GPa": [61.2, 64.5], "shear_modulus_bounds_GPa": [44.4, 45.3], "universal_anisotropy_index": 0.16, "bulk_over_shear_modulus": 1.4, "young_moduli_along_x_y_z_GPa": [126, 126, 86.3], "linear_compressibilities_along_x_y_z_per_TPa": [4.15, 4.15, 8.05], "longitudinal_sound_speed_km_per_s": 5.39, "transverse_sound_speed_km_per_s": 3.26, "mean_sound_speed_km_per_s": 3.6, "debye_temperature_K": 387, "minimum_lattice_thermal_conductivity_W_per_m_K": 0.86}, "ground_state": {"method": "r²SCAN", "program": "dft", "energy_above_hull_meV_per_atom": 10, "magnetic_order": "none"}, "notes_on_the_results": {"notes": ["The remaining notes are on the crystal's structure and ground state.", "At its size, the gap in r²SCAN is typically 20 to 40% too narrow, by our tests, and can be under half the real one."]}, "run_times": {"this_property": ["r²SCAN relaxation in a fixed cell for the elastic constants, 4 runs (11 atoms, 300 k-points): from 25 s (3 steps) to 32 s (4 steps) on 16 vCPUs (AMD EPYC), summing to 1.9 min."]}}